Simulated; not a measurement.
{"formula": "SrMnAsF", "space_group": "P4/nmm", "property": "phonon spectrum", "method": {"name": "harmonic phonons by finite displacements in r²SCAN", "program": "The DFT code for the forces and phonopy 4.13 for the interpolation, with our own scripts for the force constants and sums", "known_error": "In our tests of r²SCAN on magnetic insulators, mostly with a U, the highest optical frequency at Γ, without any longitudinal shift, was typically 1% from the measured one and at worst 35% (17 crystals), and the entropy, which lacks the spins' part, up to 22% too low (4)."}, "notes": ["The force constants are from frozen waves at 7 distinct wavevectors, on a superlattice that is at least 11 Å across.", "The LO–TO splitting is from Born charges and ε∞ found by perturbation theory with PBEsol+U, on the crystal as relaxed in PBEsol+U, with a U of 3.9 eV on Mn, so the longitudinal modes and the highest frequency are less sure than the rest.", "The optical frequencies at Γ are without the shift of the longitudinal modes.", "The sums over the modes are given whether or not the crystal survives to each temperature, and leave out anharmonicity, thermal expansion and the spins' part.", "An instability between the calculated wavevectors could be missed, as could a weak one to a uniform strain.", "The Debye temperature is that of a Debye spectrum with the same mean frequency, and can lie far from the usual one, which rests on the sound waves.", "The dispersion's lines are in the reciprocal axes of the conventional cell, and run from Γ up to the wave that doubles the primitive cell. A point with * is interpolated, which is least sure for the lowest branches, and can make a real mode imaginary. At ζ = 0 the longitudinal modes have their shift for that direction.", "The remaining notes are on the crystal's structure and ground state.", "r²SCAN can choose the wrong magnetic order, or give one to a crystal that really has none."], "caution": "The crystal's structure or ground state is in some doubt; see the notes after the results.", "values": {"has_imaginary_modes": false, "highest_frequency_cm-1": 369, "optical_frequencies_at_gamma_cm-1": [75, 75, 101, 105, 105, 124, 124, 157, 168, 191, 214, 214, 223, 223, 228, 232, 232, 241, 289, 293, 293], "highest_longitudinal_frequency_at_gamma_cm-1": 364, "frequencies_at_zone_boundary_cm-1": {"Z": [46, 46, 50, 50, 66, 78, 114, 114, 121, 121, 168, 178, 182, 213, 213, 223, 223, 228, 232, 232, 256, 293, 293, 369], "X": [82, 82, 90, 90, 100, 100, 103, 103, 158, 158, 166, 166, 194, 194, 216, 216, 231, 231, 246, 246, 263, 263, 286, 286], "R": [89, 89, 92, 92, 93, 93, 97, 97, 160, 160, 167, 167, 195, 195, 216, 216, 228, 228, 247, 247, 263, 263, 286, 286], "M": [100, 100, 105, 105, 115, 115, 126, 126, 159, 159, 166, 166, 173, 173, 207, 207, 208, 208, 238, 238, 244, 244, 321, 321], "A": [103, 103, 109, 109, 114, 114, 122, 122, 159, 159, 168, 168, 169, 169, 207, 207, 210, 210, 238, 238, 245, 245, 321, 321]}, "dispersion_cm-1": {"(ζ, 0, 0)": {"ζ = 0": [0, 0, 0, 76, 82, 101, 105, 105, 124, 124, 157, 168, 191, 214, 221, 223, 223, 228, 232, 241, 274, 289, 293, 293], "ζ = 1/8*": [26, 29, 46, 78, 85, 94, 105, 119, 122, 131, 157, 169, 185, 213, 221, 223, 223, 228, 234, 239, 276, 280, 291, 295], "ζ = 1/4*": [51, 57, 85, 86, 87, 88, 103, 116, 138, 145, 159, 172, 176, 213, 215, 221, 225, 231, 236, 240, 267, 279, 285, 293], "ζ = 3/8*": [73, 83, 84, 85, 93, 100, 108, 108, 150, 159, 160, 169, 182, 206, 214, 218, 227, 233, 236, 250, 256, 275, 283, 289], "ζ = 1/2": [82, 82, 90, 90, 100, 100, 103, 103, 158, 158, 166, 166, 194, 194, 216, 216, 231, 231, 246, 246, 263, 263, 286, 286]}, "(ζ, ζ, 0)": {"ζ = 0": [0, 0, 0, 76, 82, 101, 105, 105, 124, 124, 157, 168, 191, 214, 221, 223, 223, 228, 232, 241, 274, 289, 293, 293], "ζ = 1/8*": [40, 42, 61, 81, 88, 90, 115, 119, 127, 131, 158, 169, 181, 210, 217, 223, 227, 227, 232, 238, 275, 281, 283, 300], "ζ = 1/4*": [73, 77, 82, 91, 94, 110, 124, 130, 136, 146, 162, 169, 170, 201, 206, 219, 220, 233, 235, 237, 256, 263, 298, 309], "ζ = 3/8*": [86, 96, 99, 101, 105, 121, 127, 127, 151, 162, 164, 166, 169, 182, 206, 212, 212, 223, 237, 238, 240, 253, 314, 317], "ζ = 1/2": [100, 100, 105, 105, 115, 115, 126, 126, 159, 159, 166, 166, 173, 173, 207, 207, 208, 208, 238, 238, 244, 244, 321, 321]}, "(0, 0, ζ)": {"ζ = 0": [0, 0, 0, 76, 76, 105, 105, 118, 124, 124, 157, 168, 191, 214, 214, 223, 223, 228, 232, 232, 257, 293, 293, 364], "ζ = 1/8*": [13, 13, 19, 73, 73, 106, 106, 113, 124, 124, 160, 168, 190, 214, 214, 223, 223, 228, 232, 232, 257, 293, 293, 365], "ζ = 1/4*": [25, 25, 37, 67, 67, 102, 109, 109, 123, 123, 167, 168, 188, 213, 213, 223, 223, 228, 232, 232, 256, 293, 293, 366], "ζ = 3/8*": [37, 37, 54, 58, 58, 89, 113, 113, 122, 122, 168, 174, 185, 213, 213, 223, 223, 228, 232, 232, 256, 293, 293, 368], "ζ = 1/2": [46, 46, 50, 50, 66, 78, 114, 114, 121, 121, 168, 178, 182, 213, 213, 223, 223, 228, 232, 232, 256, 293, 293, 369]}}, "density_of_states": {"bin_width_cm-1": 20, "percent_of_modes": [0, 1, 2, 5, 12, 10, 6, 6, 12, 3, 11, 13, 7, 3, 5, 4, 0, 0, 0]}, "mean_frequency_cm-1": 177, "mean_frequency_by_element_cm-1": {"Sr": 126, "Mn": 176, "As": 154, "F": 251}, "debye_temperature_of_the_mean_frequency_K": 339, "widest_gap_cm-1": 0, "zero_point_energy_meV_per_atom": 32.8, "vibrational_free_energy_meV_per_atom": {"50 K": 32, "100 K": 29, "200 K": 11, "298 K": -17, "600 K": -147, "1000 K": -378}, "vibrational_entropy_J_per_K_mol_atoms": {"50 K": 2.9, "100 K": 10.3, "200 K": 23.2, "298 K": 32.2, "600 K": 49.0, "1000 K": 61.6}, "isochoric_heat_capacity_J_per_K_mol_atoms": {"50 K": 6.4, "100 K": 15.1, "200 K": 21.5, "298 K": 23.3, "600 K": 24.5, "1000 K": 24.8}, "isochoric_specific_heat_at_298_K_J_per_g_K": 0.394, "mean_on_site_force_constant_N_per_m": {"Sr": 94, "Mn": 110, "As": 119, "F": 74}, "rms_displacement_along_one_axis_at_298_K_Å": {"Sr": 0.092, "Mn": 0.091, "As": 0.088, "F": 0.101}, "rms_displacement_along_one_axis_at_0_K_Å": {"Sr": 0.042, "Mn": 0.046, "As": 0.042, "F": 0.062}, "rms_displacement_by_axis_at_298_K_Å": {"Sr": {"c": 0.095, "perpendicular to c": 0.09}, "Mn": {"c": 0.099, "perpendicular to c": 0.086}, "As": {"c": 0.09, "perpendicular to c": 0.087}, "F": {"c": 0.105, "perpendicular to c": 0.099}}}, "structure": {"origin_choice": 2, "cell": {"a": 4.129, "c": 9.104}, "sites": [["Sr", "2c", 0.25, 0.25, 0.3485], ["Mn", "2a", 0.75, 0.25, 0], ["As", "2c", 0.25, 0.25, 0.835], ["F", "2b", 0.75, 0.25, 0.5]], "relaxed_in": "r²SCAN", "starting_structure": "a calculated one from the Open Quantum Materials Database"}, "ground_state": {"method": "r²SCAN", "program": "dft", "energy_above_hull_meV_per_atom": 0, "magnetic_order": "antiferromagnetic"}, "notes_on_the_results": {"notes": ["The zone's boundary is listed only where a wave doubles the cell. The softest mode there has 52% of its kinetic energy on As and 44% on Mn, and moves the atoms mostly perpendicular to c.", "The spectrum has no gap wider than 6 cm⁻¹.", "The forces are those of its calculated antiferromagnetic order at 0 K.", "The remaining notes are on the crystal's structure and ground state.", "Without a U, the gap in r²SCAN of a compound with moments on an open d shell can be several times too narrow."]}, "run_times": {"this_property": ["r²SCAN single point (8 atoms, 144 k-points, spin-polarised): 18 s on 4 vCPUs (AMD EPYC).", "r²SCAN single point, 30 runs (spin-polarised): from 14 s (8 atoms, 144 k-points) to 1.9 min (32 atoms, 36 k-points) on 16 vCPUs (AMD EPYC), summing to 17 min.", "PBEsol+U single point, 2 runs (8 atoms, spin-polarised): 8 s (64 k-points) and 14 s (256 k-points) on 4 vCPUs (AMD EPYC).", "PBEsol+U relaxation (8 atoms, 64 k-points, spin-polarised, 6 steps): 15 s on 4 vCPUs (AMD EPYC).", "PBEsol+U single point with band energies, 6 runs (8 atoms, 256 k-points, spin-polarised): from 13 s (bands at 6 k-points) to 22 s (bands at 55 k-points) on 4 vCPUs (AMD EPYC), summing to 1.7 min.", "PBEsol+U DFPT permittivity and Born charges with their ground state (8 atoms, 144 k-points, further k-points of its own for the field's response, spin-polarised): 30 s on 16 vCPUs (AMD EPYC).", "phonopy, phonon spectrum and thermal properties from given force constants (8 atoms): 1 s on 4 vCPUs (Intel Xeon).", "phonopy, phonon density of states from given force constants (8 atoms): 2 s on 4 vCPUs (Intel Xeon).", "phonopy, phonon dispersion from given force constants (8 atoms): 1 s on 4 vCPUs (Intel Xeon).", "Together these used 4.8 vCPU-hours."]}}